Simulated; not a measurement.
{"formula": "Ni3Co3S8", "space_group": "R-3m", "property": "Bader charges", "method": {"name": "r²SCAN, with Bader's analysis of the density", "program": "our DFT code", "known_error": "In our tests on over 100 crystals, our DFT code's and VASP's mean charges of an element differed by 0.01 e in the median, and by about 0.3 e at most, in perchlorates, where our DFT code's match a calculation with all the electrons."}, "notes": ["A Bader charge is not an oxidation state: in a salt it's usually smaller, and in an alloy it also counts how the atoms share the space.", "Our own script averages the atoms' charges, and gives any maximum of the density on a bond between two like atoms of a non-metal or metalloid to those atoms.", "Electrons between the atoms, as in an electride, count as an atom's unless the density has a maximum there.", "The remaining notes are on the crystal's structure and ground state.", "Without a U, r²SCAN can turn an insulating sulfide or selenide with moments into a metal, as r²SCAN did GaV₄S₈ in our tests, though most such metals had no gap in HSE06 either.", "r²SCAN can give a metal moments that are too large, or that the real one lacks, and can choose the wrong order."], "caution": "The crystal's structure or ground state is in some doubt; see the notes after the results.", "values": {"mean_charges_e": {"Ni": 0.76, "Co": 0.81, "S": -0.59}, "mean_basin_volumes_Å3": {"Ni": 9.3, "Co": 11.2, "S": 18.9}}, "structure": {"cell": {"a": 6.699, "c": 16.427}, "sites": [["Ni", "9d", 0.5, 0, 0.5], ["Co", "3a", 0, 0, 0], ["Co", "6c", 0, 0, 0.3732], ["S", "6c", 0, 0, 0.2418], ["S", "18h", 0.1536, 0.8464, 0.0847]], "relaxed_in": "r²SCAN", "starting_structure": "a calculated one from the Materials Project"}, "ground_state": {"method": "r²SCAN", "program": "our DFT code", "energy_above_hull_meV_per_atom": 41, "magnetic_order": "ferrimagnetic"}, "notes_on_the_results": {"notes": ["The remaining notes are on the crystal's structure and ground state.", "The crystal lies 41 meV per atom above another structure of this formula, one from Alexandria in space group R-3m too but with its atoms arranged differently."]}, "run_times": {"this_property": ["Our DFT code, r²SCAN single point with Bader charges (14 atoms, 8×8×8 k-mesh, spin-polarised): 36 s on 16 vCPUs (AMD EPYC)."]}}